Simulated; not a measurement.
{"material": "amorphous SiO₂/largely crystalline HfO₂ with an oxide layer of 50% U and 50% Zr", "family": "dipole layers between amorphous silica and largely crystalline hafnia", "design": {"dopant": "U", "codopant": "Zr", "share": 50}, "added_cations_1e14_per_cm2": {"U": 3.63, "Zr": 3.63}, "method": "Learned potentials made this structure. NEP89 quenched the two films, and PET-MAD relaxed them, and then, with every mass set to 25 u, melted the middle of the stack at 5000 K, held it at 3200 K for 4.5 ps, cooled it to 1400 K in 9 ps and then to 100 K, and relaxed it. r²SCAN at 500 eV (PAW, Γ point, dipole correction) then relaxed it for up to 12 steps, towards 0.12 eV/Å. Atoms tagged 0 stayed where the potentials put them, and those tagged 2 moved as one body. The undoped stacks' and crystalline oxides' values were calculated beforehand in the DFT code, with the same PAW files. A threshold shift is the vacuum step of a blank, which is the same stack with a layer of HfO₂, less this stack's.", "check_against_measurements": "This method missed its check: for six elements, differences between mean shifts were 0.32 V off, where 0.25 was allowed and predicting no change gives 0.44. That supports a large change's direction, and not its size. The other quantities are unchecked. No measured shift was compared for U. No measured shift was compared for Zr.", "limits": "There is no silicon channel, gate metal or fixed charge, and the layer was put at the interface by hand. The potentials have no explicit long-range electrostatics. PET-MAD's energies favour large dipoles more than r²SCAN's do, so it probably exaggerates differences between layers. The slab's free faces can set its gap. The melt's height is fixed by an assumed volume for each oxide, which the added thickness mostly repeats.", "note": "This is one small glass. Its step scatters from glass to glass by 0.6 to 1.2 V, depending on the layer, so only the mean of many is a prediction. A state's shares are as the DFT code divides it among the atoms, and another division would give other shares.", "zero_of_the_shifts": "The blank only adds HfO₂ to HfO₂, which should shift nothing, yet its vacuum step lies 0.26 ± 0.05 V from that of the stack with no layer, for an unknown cause. So the zero of these shifts is unsure by about that much, and those from the blank were mostly more negative than the measured ones. This layer's mean shift is negative from the blank and positive from the stack with no layer, so the calculation doesn't show which way it moves a threshold.", "threshold_shift_of_all_cells_V": {"mean": -0.184, "standard_error": 0.067, "cells": 123, "mean_from_the_stack_with_no_layer": 0.084}, "r2SCAN": {"vacuum_step_hafnia_less_silica_eV": -2.414, "slab_gap_eV": 1.772, "highest_filled_state_shares": {"O": 0.95, "Si": 0.03, "Hf": 0.0, "U": 0.01, "Zr": 0.01}, "lowest_empty_state_shares": {"O": 0.11, "Si": 0.0, "Hf": 0.01, "U": 0.88, "Zr": 0.0}, "threshold_shift_V": 0.49, "largest_force_left_eV_per_angstrom": 0.117, "dopants": {"U": {"effective_coordination_number": 3.62, "oxygen_bond_angstrom": 1.959, "share_of_its_oxygens_on_Si": 0.19, "share_of_its_oxygens_on_Hf": 0.44}, "Zr": {"effective_coordination_number": 4.77, "oxygen_bond_angstrom": 2.037, "share_of_its_oxygens_on_Si": 0.53, "share_of_its_oxygens_on_Hf": 0.16}}, "Si_O_Si_bridges": 41, "oxygens_on_one_Si": 14, "O_O_bonds": 0}, "structure_from_the_learned_potentials": {"cell_angstrom": [10.5, 10.5, 30.0], "elements": "O O O O O Si O Si O O O O Si O Si O Si O Si O O O O Si O Si Si Si O Si O O O Si O Si Si O Si Si O O Si O O Si O Si O O O O O O O Si Si O O O O Si O O O O O O Si O O Si O O O O Hf O Hf Hf Hf Hf O O O O O O O Hf O O O O O O Hf O Hf Hf O O O O O O Hf O O O O Hf O Hf O O O Hf O Hf O O O O Hf O O O O O Hf Hf Hf O O Hf Hf O O Hf O Hf Hf Hf U Zr O O Zr O O O U O O O Zr O O O O O O O U Zr O U O O O O", "tags": "1110100010101001100111111110100100011111110100100011001110100000010000101121112222212122212111212212111121221121212122222211221222121111121121121111111111111111111111111111", "positions_angstrom": [[4.723, 3.875, 12.5], [2.415, 7.541, 9.887], [6.32, 6.311, 16.839], [7.817, 4.798, 8.164], [0.185, 4.347, 12.298], [1.522, 1.25, 6.413], [5.402, 3.393, 7.907], [4.64, 0.647, 6.544], [7.216, 8.217, 11.882], [2.52, 8.545, 5.593], [4.296, 4.696, 9.96], [1.077, 5.396, 6.894], [4.908, 0.009, 9.605], [9.558, 6.74, 8.125], [8.636, 4.002, 7.008], [9.435, 0.882, 9.191], [2.05, 7.175, 11.418], [3.071, 0.876, 6.299], [10.462, 2.067, 8.767], [6.047, 9.313, 9.76], [2.185, 8.477, 12.343], [7.479, 6.899, 9.64], [0.67, 2.058, 13.029], [9.875, 5.611, 11.722], [2.661, 0.45, 12.623], [1.421, 9.926, 12.394], [7.322, 8.407, 10.254], [1.106, 8.886, 6.311], [9.02, 5.429, 15.758], [4.436, 5.568, 5.912], [0.708, 10.421, 5.85], [0.293, 2.701, 10.223], [4.964, 9.688, 5.911], [10.241, 6.297, 6.706], [1.336, 2.779, 5.808], [5.727, 0.407, 14.956], [4.46, 5.134, 11.543], [8.756, 9.078, 9.95], [1.341, 2.354, 14.51], [9.532, 10.399, 10.475], [3.088, 5.999, 11.94], [9.37, 5.095, 10.273], [2.011, 4.146, 6.44], [0.585, 10.129, 10.955], [1.316, 8.785, 7.937], [4.153, 4.334, 8.392], [2.473, 3.034, 11.397], [5.995, 3.208, 6.383], [0.04, 7.7, 5.928], [4.352, 5.691, 7.533], [6.732, 7.013, 14.191], [8.516, 6.014, 12.541], [7.597, 3.036, 6.277], [9.241, 5.176, 6.038], [3.337, 9.985, 9.673], [0.909, 3.01, 11.695], [7.036, 6.766, 12.6], [9.753, 3.099, 7.749], [9.165, 8.703, 15.066], [5.626, 4.54, 5.518], [3.855, 8.33, 7.832], [4.02, 8.399, 6.202], [4.667, 7.1, 5.466], [5.421, 1.825, 5.779], [1.115, 1.322, 7.958], [5.002, 1.099, 10.784], [2.792, 3.655, 7.793], [5.012, 0.698, 8.129], [2.661, 8.774, 8.854], [3.067, 4.83, 5.398], [1.41, 1.079, 15.578], [8.626, 5.834, 9.094], [6.457, 8.7, 16.418], [5.744, 5.286, 20.767], [2.184, 2.032, 24.6], [9.103, 2.789, 17.458], [3.878, 9.843, 20.347], [6.198, 8.17, 19.714], [7.433, 8.429, 24.174], [2.182, 5.843, 23.078], [0.433, 8.43, 24.176], [0.433, 3.179, 24.176], [7.433, 6.956, 22.786], [9.137, 0.435, 20.919], [0.432, 9.681, 22.591], [7.311, 0.345, 18.866], [0.434, 1.708, 22.786], [5.684, 7.284, 24.6], [0.434, 4.431, 22.593], [5.659, 6.491, 18.784], [9.181, 9.723, 24.547], [3.675, 2.233, 16.691], [2.2, 5.676, 20.935], [6.811, 10.094, 14.155], [9.182, 2.032, 24.599], [2.05, 3.102, 20.325], [3.934, 8.429, 24.177], [7.432, 1.706, 22.785], [3.053, 0.353, 16.652], [5.682, 5.843, 23.078], [0.512, 3.57, 15.254], [4.056, 0.141, 18.43], [2.109, 0.103, 20.89], [0.769, 6.323, 14.244], [2.182, 7.282, 24.602], [1.83, 6.376, 16.856], [5.682, 0.594, 23.075], [9.183, 7.282, 24.601], [5.652, 0.16, 20.984], [2.774, 3.101, 14.263], [3.931, 4.429, 22.594], [0.293, 9.72, 20.414], [7.432, 9.68, 22.59], [2.365, 6.75, 18.858], [3.931, 9.679, 22.592], [3.397, 8.029, 20.037], [2.18, 9.724, 24.55], [2.182, 0.594, 23.076], [0.433, 6.957, 22.787], [9.183, 0.594, 23.074], [5.683, 2.033, 24.6], [5.682, 4.475, 24.552], [1.673, 9.261, 16.826], [9.269, 5.652, 20.999], [7.433, 3.178, 24.176], [3.933, 1.707, 22.787], [9.453, 3.151, 20.308], [3.932, 6.956, 22.79], [7.43, 4.43, 22.593], [2.18, 4.474, 24.553], [7.632, 4.404, 20.466], [9.183, 5.843, 23.077], [7.34, 9.591, 20.443], [3.895, 5.345, 18.916], [4.588, 2.466, 19.884], [5.699, 1.714, 18.485], [3.773, 4.105, 20.497], [9.182, 4.472, 24.549], [4.153, 7.544, 17.632], [8.925, 1.654, 19.043], [5.683, 9.724, 24.549], [0.58, 4.313, 20.525], [9.496, 6.882, 19.239], [3.933, 3.178, 24.177], [2.085, 5.467, 15.091], [8.794, 10.499, 13.672], [6.867, 3.76, 14.992], [9.169, 7.866, 17.513], [8.136, 7.099, 15.869], [0.47, 6.765, 11.48], [0.029, 0.275, 18.688], [0.505, 5.548, 18.938], [5.024, 7.758, 15.723], [8.896, 1.736, 14.522], [8.716, 0.439, 11.764], [5.774, 3.506, 17.489], [3.932, 1.969, 12.243], [4.358, 10.024, 15.392], [3.55, 7.329, 14.68], [6.095, 1.236, 16.318], [0.797, 8.095, 19.334], [5.086, 1.608, 14.047], [5.779, 6.075, 11.837], [7.16, 2.72, 19.546], [10.306, 9.698, 16.631], [8.953, 3.415, 15.64], [0.277, 9.917, 13.548], [5.13, 3.249, 15.624], [7.688, 5.798, 19.003], [9.055, 8.43, 20.452], [3.854, 5.03, 15.796], [8.807, 0.171, 16.719]]}, "structure_after_r2SCAN": {"cell_angstrom": [10.5, 10.5, 30.0], "elements": "O O O O O Si O Si O O O O Si O Si O Si O Si O O O O Si O Si Si Si O Si O O O Si O Si Si O Si Si O O Si O O Si O Si O O O O O O O Si Si O O O O Si O O O O O O Si O O Si O O O O Hf O Hf Hf Hf Hf O O O O O O O Hf O O O O O O Hf O Hf Hf O O O O O O Hf O O O O Hf O Hf O O O Hf O Hf O O O O Hf O O O O O Hf Hf Hf O O Hf Hf O O Hf O Hf Hf Hf U Zr O O Zr O O O U O O O Zr O O O O O O O U Zr O U O O O O", "tags": "1110100010101001100111111110100100011111110100100011001110100000010000101121112222212122212111212212111121221121212122222211221222121111121121121111111111111111111111111111", "positions_angstrom": [[4.668, 3.866, 12.489], [2.431, 7.536, 9.894], [6.276, 6.117, 16.614], [7.817, 4.798, 8.164], [0.19, 4.334, 12.31], [1.522, 1.25, 6.413], [5.402, 3.393, 7.907], [4.64, 0.647, 6.544], [7.207, 8.19, 11.819], [2.52, 8.545, 5.593], [4.225, 4.675, 9.96], [1.077, 5.396, 6.894], [4.901, 0.002, 9.59], [9.558, 6.74, 8.125], [8.636, 4.002, 7.008], [9.448, 0.86, 9.154], [2.005, 7.165, 11.395], [3.071, 0.876, 6.299], [10.462, 2.067, 8.767], [6.042, 9.308, 9.728], [2.104, 8.45, 12.348], [7.463, 6.874, 9.629], [0.603, 1.978, 12.965], [9.859, 5.577, 11.692], [2.624, 0.418, 12.636], [1.38, 9.91, 12.402], [7.315, 8.398, 10.193], [1.106, 8.886, 6.311], [8.983, 5.293, 15.564], [4.436, 5.568, 5.912], [0.708, 10.421, 5.85], [0.244, 2.701, 10.221], [4.964, 9.688, 5.911], [10.241, 6.297, 6.706], [1.336, 2.779, 5.808], [5.686, 0.312, 14.812], [4.41, 5.111, 11.519], [8.766, 9.028, 9.869], [1.329, 2.234, 14.431], [9.518, 10.353, 10.407], [3.018, 5.966, 11.964], [9.37, 5.056, 10.25], [2.011, 4.146, 6.44], [0.547, 10.101, 10.975], [1.316, 8.785, 7.937], [4.153, 4.334, 8.392], [2.43, 3.013, 11.385], [5.995, 3.208, 6.383], [0.04, 7.7, 5.928], [4.352, 5.691, 7.533], [6.624, 6.894, 14.05], [8.48, 5.97, 12.481], [7.597, 3.036, 6.277], [9.241, 5.176, 6.038], [3.328, 9.984, 9.678], [0.868, 2.978, 11.675], [7.002, 6.72, 12.472], [9.753, 3.099, 7.749], [9.094, 8.433, 14.73], [5.626, 4.54, 5.518], [3.855, 8.33, 7.832], [4.02, 8.399, 6.202], [4.667, 7.1, 5.466], [5.421, 1.825, 5.779], [1.115, 1.322, 7.958], [4.998, 1.083, 10.781], [2.792, 3.655, 7.793], [5.012, 0.698, 8.129], [2.661, 8.774, 8.854], [3.067, 4.83, 5.398], [1.402, 0.961, 15.492], [8.626, 5.834, 9.094], [6.415, 8.522, 16.214], [5.825, 5.009, 20.425], [2.286, 1.697, 24.232], [9.042, 2.55, 17.176], [4.036, 9.408, 20.041], [6.216, 7.95, 19.412], [7.535, 8.094, 23.805], [2.284, 5.508, 22.71], [0.535, 8.095, 23.807], [0.535, 2.844, 23.807], [7.536, 6.621, 22.417], [9.26, 0.134, 20.556], [0.534, 9.346, 22.222], [7.49, 0.006, 18.47], [0.536, 1.373, 22.417], [5.786, 6.949, 24.231], [0.536, 4.096, 22.224], [5.664, 6.233, 18.546], [9.283, 9.388, 24.178], [3.699, 2.109, 16.6], [2.267, 5.354, 20.578], [6.726, 9.965, 13.991], [9.284, 1.697, 24.231], [2.116, 2.799, 19.867], [4.036, 8.094, 23.808], [7.534, 1.372, 22.417], [3.052, 0.221, 16.545], [5.784, 5.508, 22.709], [0.497, 3.458, 15.133], [4.156, -0.158, 18.19], [2.239, -0.299, 20.499], [0.732, 6.333, 14.124], [2.285, 6.948, 24.233], [1.869, 6.051, 16.544], [5.784, 0.259, 22.706], [9.285, 6.947, 24.232], [5.778, -0.109, 20.591], [2.774, 2.941, 14.178], [4.033, 4.094, 22.226], [0.403, 9.414, 20.016], [7.534, 9.345, 22.221], [2.419, 6.411, 18.543], [4.033, 9.344, 22.224], [3.578, 7.58, 19.741], [2.282, 9.389, 24.181], [2.284, 0.259, 22.708], [0.535, 6.622, 22.418], [9.285, 0.26, 22.706], [5.785, 1.698, 24.232], [5.784, 4.14, 24.183], [1.801, 9.017, 16.464], [9.358, 5.35, 20.628], [7.535, 2.844, 23.807], [4.035, 1.372, 22.418], [9.55, 2.861, 19.959], [4.035, 6.621, 22.421], [7.533, 4.095, 22.224], [2.282, 4.139, 24.184], [7.716, 4.112, 20.102], [9.285, 5.508, 22.708], [7.47, 9.302, 20.082], [3.957, 5.002, 18.536], [4.689, 2.164, 19.66], [5.828, 1.374, 18.318], [3.829, 3.79, 20.135], [9.284, 4.138, 24.18], [4.106, 7.28, 17.35], [9.051, 1.348, 18.719], [5.785, 9.39, 24.18], [0.657, 4.007, 20.153], [9.575, 6.594, 18.869], [4.035, 2.844, 23.808], [2.123, 5.373, 14.71], [8.651, 10.504, 13.569], [6.759, 3.763, 14.891], [9.287, 7.706, 17.188], [8.06, 6.934, 15.694], [0.434, 6.745, 11.428], [0.077, -0.069, 18.246], [0.554, 5.237, 18.566], [4.948, 7.618, 15.501], [8.578, 1.855, 14.108], [8.657, 0.369, 11.667], [5.895, 3.274, 17.406], [3.902, 1.948, 12.211], [4.321, 9.939, 15.239], [3.401, 7.323, 14.494], [6.129, 1.072, 16.18], [0.916, 7.757, 19.036], [5.104, 1.568, 13.955], [5.73, 6.057, 11.717], [7.279, 2.318, 19.381], [10.45, 9.406, 16.053], [8.917, 3.31, 15.414], [0.254, 9.895, 13.615], [5.116, 3.178, 15.586], [7.741, 5.557, 18.672], [9.152, 8.125, 20.094], [3.958, 5.026, 15.359], [9.084, 0.102, 15.944]]}, "run_times": ["melt and quench of 2 cells with the learned potential PET-MAD, 64 runs (172 atoms): 4,223 to 6,069 s each on 4 vCPUs (AMD EPYC).", "r²SCAN relaxation, 127 runs (172 atoms): 439 to 5,403 s each on 16 vCPUs (AMD EPYC, Intel Xeon).", "HSE06 single point, 4 runs (172 atoms): 706 to 1,193 s each on 16 vCPUs (AMD EPYC, Intel Xeon)."]}